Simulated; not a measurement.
{"formula": "CsKSiTeS2", "space_group": "C2/m", "property": "effective masses", "method": {"name": "r²SCAN+rVV10 without spin–orbit coupling or phonons, as the bare bands' conductivity masses, averaged over each edge's carriers at 300 K", "program": "The DFT code and BoltzTraP2 26.3.1", "known_error": "In our tests against HSE06 with spin–orbit coupling, r²SCAN's mean masses were 8% off for the electrons of 12 semiconductors and 13% off for the holes of nine, which were mostly too light."}, "notes": ["A carrier's mass is the harmonic mean over directions.", "The distance to the next band is the least at one k-point, among the states within 0.1 eV of the edge.", "Spin–orbit coupling on its heavy atoms can change the masses markedly.", "Coordinates of k are in the reciprocal axes of the conventional cell.", "The remaining notes are on the crystal's structure and ground state.", "The gap in r²SCAN+rVV10 is typically 20 to 30% too narrow, by our tests."], "structure": {"cell": {"a": 13.834, "b": 7.063, "c": 10.283, "beta": 127.68}, "sites": [["Cs", "4i", 0.2287, 0, 0.8489], ["K", "4i", 0.4265, 0, 0.625], ["Si", "4i", 0.1169, 0, 0.1741], ["Te", "4i", 0.1104, 0, 0.4078], ["S", "4g", 0, 0.2283, 0], ["S", "4i", 0.2903, 0, 0.2352]], "relaxed_in": "r²SCAN+rVV10", "starting_structure": "a calculated one from the Open Quantum Materials Database"}, "values": {"electron_mass_mₑ": 1.1, "electron_masses_by_direction_mₑ": {"at 21° from [101]": 0.82, "along b": 0.86, "along [10−1]": 2.4}, "electron_density_of_states_mass_mₑ": 1.1, "effective_density_of_conduction_states_at_300_K_per_cm3": 3e+19, "conduction_bottom_at": "zone-boundary point k = (1, 0, −0.5)", "distance_to_the_next_conduction_band_eV": 0.55, "hole_mass_mₑ": 1.3, "hole_masses_by_direction_mₑ": {"at 12° from the normal to the ab plane": 1.0, "along b": 1.3, "at 12° from a": 2.3}, "hole_density_of_states_mass_mₑ": 1.3, "effective_density_of_valence_states_at_300_K_per_cm3": 3.7e+19, "valence_top_at": "zone-boundary point k = (1, 0, 0)", "distance_to_the_next_valence_band_eV": 0.22}, "ground_state": {"method": "r²SCAN+rVV10", "program": "dft", "energy_above_hull_meV_per_atom": 12, "magnetic_order": "none"}, "run_times": {"this_property": ["r²SCAN+rVV10 single point with band energies, 5 runs (12 atoms, 30 k-points): from 9 s (bands at 46 k-points) to 30 s (bands at 320 k-points) on 16 vCPUs, summing to 80 s.", "BoltzTraP2, band interpolation and Boltzmann transport (12 atoms, 5 bands, 539 irreducible k-points): 4 s on 4 vCPUs (Intel Xeon).", "Together these used 22 vCPU-minutes."]}}